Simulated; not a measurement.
{"formula": "K2CrRh2S6", "space_group": "C2/m", "property": "magnetic ground state among collinear orders", "method": {"name": "r²SCAN", "program": "dft", "known_error": "On metals of V to Ni other than oxides and halides in our tests, it told rightly whether a magnet has a net moment or is an antiferromagnet in 82 of 96, made strong magnets' net moments 14% too large on average, and gave moments to 13 of 22 that have no magnetic order. Its competing phases and elements may have used any of our builds. Put on one zero, their energies agreed within 0.13 meV per atom in nine of ten, but about one magnetic run in fifty ended in another state."}, "notes": ["The moments are spins alone, and a site's is that within a sphere whose radius is about 0.4 of its atom's shortest bond.", "A label such as S1 counts that element's sites, in the structure's order.", "The polarisation is averaged over about 0.1 eV.", "Moments that are too large can reverse the polarisation's sign, as they do in iron.", "In our tests r²SCAN made most magnetic metals' net moments too large, a few by over half. A weak moment can be several times too large, and even a large one may not be real.", "Without a U, r²SCAN can turn an insulating sulfide or selenide with moments into a metal, as r²SCAN did GaV₄S₈ in our tests, though most such metals had no gap in HSE06 either."], "caution": "Some of these results are doubtful; see the notes after them.", "structure": {"cell": {"a": 6.081, "b": 10.745, "c": 7.549, "beta": 105.95}, "sites": [["K", "4g", 0, 0.1652, 0], ["Cr", "2c", 0, 0, 0.5], ["Rh", "4h", 0, 0.335, 0.5], ["S", "4i", 0.284, 0, 0.3256], ["S", "8j", 0.2242, 0.1688, 0.6714]], "relaxed_in": "r²SCAN", "starting_structure": "a calculated one from the Alexandria database"}, "values": {"magnetic_order": "ferromagnetic", "kind_of_order_is_decided_in_this_method": true, "net_moment_μB_per_formula_unit": 2.02, "magnetisation_T": 0.099, "site_moments_μB": {"Cr": 2.73, "Rh": -0.15, "S1": -0.1, "S2": -0.08}, "spin_polarisation_at_fermi_level_percent": 74, "list_of_orders": [{"order": "parallel spins", "energy_meV_per_magnetic_atom": 0}, {"order": "spins opposed in none of the Cr–Cr pairs at 6.08 Å, none at 6.17 Å and all at 7.55 Å", "energy_meV_per_magnetic_atom": 6.3}, {"order": "spins opposed in none of the Cr–Cr pairs at 6.08 Å, half at 6.17 Å and none at 7.55 Å", "energy_meV_per_magnetic_atom": 14.8}, {"order": "spins opposed in none of the Cr–Cr pairs at 6.08 Å, all at 6.17 Å and none at 7.55 Å", "energy_meV_per_magnetic_atom": 21}, {"order": "spins opposed in all of the Cr–Cr pairs at 6.08 Å, half at 6.17 Å and none at 7.55 Å", "energy_meV_per_magnetic_atom": 32}]}, "ground_state": {"method": "r²SCAN", "program": "dft", "energy_above_hull_meV_per_atom": 35}, "notes_on_the_results": {"notes": ["By their coarse meshes of k-points, the list's energies can be several meV off.", "This is the lowest state found from eight collinear starts. The list's distances and energies, per Cr, are from rougher runs with fewer k-points, on the structure relaxed from parallel spins. With the full k-points, and relaxed only where that promised a gain, the best other state lies 6.9 meV per Cr higher. The list leaves out further states, from +24 up.", "The ground state's Fermi level lies about 0.3 eV below a gap of about 1.5 eV, with 1 hole between them for every 11 atoms. The minority spin has a gap of 1.75 eV, with the Fermi level within 0.05 eV of its lower edge."]}}